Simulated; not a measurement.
{"formula": "YZr2Cu4Ge4", "space_group": "Immm", "property": "electric field gradients and quadrupole couplings", "method": {"name": "r²SCAN", "program": "dft", "known_error": "In our tests on 74 crystals, 83 quadrupole couplings of various elements lay typically 10% from the measured ones, and within 25% four times in five, though small ones can be far off."}, "notes": ["The gradients are for atoms at rest. Vzz is the tensor's principal value of largest size. A coupling is the size of eQVzz/h, for the isotope's tabulated quadrupole moment Q (Stone, IAEA, INDC(NDS)-0833, 2021). A site's number counts its element's sites in the structure's order."], "caution": "Some of these results are doubtful; see the notes after them.", "values": {"sites": {"Y": {"Vzz_1e21_V_per_m2": -0.42, "asymmetry": 0.46}, "Zr": {"Vzz_1e21_V_per_m2": 3.67, "asymmetry": 0.45, "isotope": "91Zr", "quadrupole_coupling_size_MHz": 15.6, "highest_NQR_line_MHz": 4.52}, "Cu": {"Vzz_1e21_V_per_m2": -1.19, "asymmetry": 0.66, "Vzz_axis": "along b (towards a neighbouring Cu)", "isotope": "63Cu", "quadrupole_coupling_size_MHz": 6.33, "highest_NQR_line_MHz": 3.38}, "Ge1": {"Vzz_1e21_V_per_m2": 5.54, "asymmetry": 0.48, "isotope": "73Ge", "quadrupole_coupling_size_MHz": 26.3, "highest_NQR_line_MHz": 4.3}, "Ge2": {"Vzz_1e21_V_per_m2": 8.3, "asymmetry": 0.42, "isotope": "73Ge", "quadrupole_coupling_size_MHz": 39.4, "highest_NQR_line_MHz": 6.46}}}, "structure": {"cell": {"a": 4.02, "b": 6.657, "c": 13.384}, "sites": [["Y", "2a", 0, 0, 0], ["Zr", "4j", 0.5, 0, 0.3752], ["Cu", "8l", 0, 0.3087, 0.3282], ["Ge", "4h", 0, 0.1897, 0.5], ["Ge", "4i", 0, 0, 0.2204]], "relaxed_in": "r²SCAN", "starting_structure": "a calculated one, made by putting other elements into a structure from the Materials Project or the Crystallography Open Database and relaxing it with the learned potential PET-OMat"}, "ground_state": {"method": "r²SCAN", "program": "dft", "energy_above_hull_meV_per_atom": 31, "magnetic_order": "none"}, "notes_on_the_results": {"notes": ["By Löwdin's projections, Cu's d orbitals hold 9.70 electrons, and dxy + dx²−y² − (dxz + dyz)/2 − dz² is +0.01, with z along the axis of Vzz. These counts move charge from anions to cations, so they compare only between sites with like neighbours, and to about 0.03 electron. A positive imbalance makes Vzz more positive, but uneven p orbitals, which aren't counted, often outweigh it.", "At Y, Zr, Ge1 and Ge2, a coarser mesh of k-points may change the gradient by up to a quarter, or by 0.04 × 10²¹ V/m² where it is small."]}, "run_times": {"this_property": ["r²SCAN single point with electric field gradients (11 atoms, 1,024 k-points): 18 s on 16 vCPUs (AMD EPYC).", "r²SCAN single point with electric field gradients (11 atoms, 480 k-points): 37 s on 4 vCPUs (AMD EPYC).", "r²SCAN single point (11 atoms, 480 k-points): 60 s on 4 vCPUs (AMD EPYC).", "Together these used 11 vCPU-minutes."]}}